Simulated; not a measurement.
{"formula": "Ni4Cu", "space_group": "Immm", "property": "plasma frequency and Fermi velocity", "method": {"name": "r²SCAN", "program": "The DFT code and BoltzTraP2 26.3.1", "known_error": "In our tests on 28 metals, its plasma frequencies missed the measured ones by 13% in the median and were mostly too high, most of all in the magnets Fe and FeSn, at 1.7 and 2.6 times the measured."}, "notes": ["BoltzTraP2 interpolated the bands from 591 irreducible k-points. The sums over the Fermi surface are at 300 K, without spin–orbit coupling. The plasma frequency is Drude's, unscreened. All electrons are taken to have one mean free path λ, which isn't calculated. Correlations that make electrons heavier are left out.", "These are the figures of the magnetic order that is given, and can change much with that order.", "The remaining notes are on the crystal's structure and ground state.", "r²SCAN can give a metal moments that are too large, or that the real one lacks, and can choose the wrong order."], "values": {"plasma_frequency_eV": 6.17, "rms_fermi_velocity_1e5_m_per_s": 4.02, "resistivity_times_mean_free_path_1e-16_ohm_m2": 7.4, "lowest_plasma_frequency_eV": 5.87, "highest_plasma_frequency_eV": 6.66, "resistivity_times_mean_free_path_along_best_axis_1e-16_ohm_m2": 5.77, "resistivity_times_mean_free_path_along_worst_axis_1e-16_ohm_m2": 9.48, "spin_polarisation_of_current_percent": 61}, "structure": {"cell": {"a": 2.469, "b": 3.49, "c": 12.376}, "sites": [["Ni", "4i", 0, 0, 0.2009], ["Ni", "4i", 0, 0, 0.3979], ["Cu", "2a", 0, 0, 0]], "relaxed_in": "r²SCAN", "starting_structure": "a calculated one from the Alexandria database"}, "ground_state": {"method": "r²SCAN", "program": "dft", "energy_above_hull_meV_per_atom": 35, "magnetic_order": "ferromagnetic"}, "notes_on_the_results": {"notes": ["The plasma frequency is 6.66 eV along a, 5.94 along b and 5.87 along c, with a root mean square of 6.17.", "The resistivity times λ is 5.77 × 10⁻¹⁶ Ω m² along a, 7.91 along b and 9.48 along c, with a harmonic mean of 7.40.", "The mean plasma frequency is 5.54 eV for the majority spin and 2.72 eV for the minority spin, which add in squares. In these sums the two spins have 0.15 and 0.81 states per eV and atom, with root-mean-square velocities of 9.14 and 1.93 × 10⁵ m/s. With one relaxation time, the current's spin polarisation is 61%, in favour of the majority spin."]}, "run_times": {"this_property": ["r²SCAN single point with band energies, 3 runs (5 atoms, 1,620 k-points, spin-polarised): from 13 s (bands at 268 k-points) to 20 s (bands at 320 k-points) on 16 vCPUs (AMD EPYC), summing to 49 s.", "BoltzTraP2, band interpolation and Boltzmann transport, 2 runs (5 atoms, 18 bands): 35 s (268 irreducible k-points) and 48 s (591 irreducible k-points) on 4 vCPUs (AMD EPYC).", "Together these used 19 vCPU-minutes."]}}